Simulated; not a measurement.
{"material": "amorphous Ti₀.₆La₀.₄O₁.₁N₀.₄₇ on GaN", "family": "amorphous insulators on GaN and silicon carbide", "design": {"channel": "GaN", "host": "Ti", "guest": "La", "share": 0.4, "nitrogen": 0.3}, "what": "one cell of amorphous Ti₀.₆La₀.₄O₁.₁N₀.₄₇", "formula": "La16Ti24N18O45", "method": "Quenched from the melt with the learned potential PET-MAD, which also gave the vibrations, and relaxed with its cell in r²SCAN (our DFT code). The gap with vibrations is from one snapshot, so its difference from the gap at rest is noisy. A gap is at Γ. It passes over one filled level for every 20 anions, and up to as many empty ones that are spread over fewer than ten atoms. The optical permittivity is from r²SCAN in VASP.", "check_against_measurements": {"summary": "Barriers for holes were compared with 18 photoemission values from three groups, mostly of simple oxides on GaN. A change of insulator within one group's values was 0.63 eV off, against 1.03 eV for predicting no change, but among the metal oxides alone it was hardly better than predicting no change. Barriers for electrons failed the same check (1.6 eV off, no better than no change), and oxynitrides, the interface's own dipole and the other properties are unchecked.", "properties": {"barrier for holes": {"bar": "missed, with an error in a change of 0.63 eV, where 0.5 was allowed and predicting no change gives 1.03", "least_change_taken_as_resolved": "0.65 eV"}}, "failed": {"barrier for electrons": "an error in a change of 1.63 eV, against a bar of 0.50 and 1.60 for predicting no change"}}, "known_limit": "Against 12 measured cases on GaN and SiC, ten of this method's conduction edges were within about 0.8 eV, as often high as low. MgO's was about 3 eV too low, and that of an oxide of Al and Ti 1.5 eV too high. So a change in the barrier for electrons between insulators was no better than predicting none.", "caveats": ["By our own rule, a cell is partly crystallised if its cations' strongest Bragg peak is over half a perfect crystal's. Glassy ones have 0.15 to 0.4 of it, and some lie between.", "The hybrid's gaps of these glasses can miss those of real films by about 2 eV either way. Silica's is 9.9 eV against a measured 8.9 (Afanas'ev and Stesmans, 2000), and MgO's barriers on GaN are 2.3 eV for holes and 0.1 for electrons, against a measured 1.2 and 2.8 (Supardan and colleagues, 2019)."], "quench_ps": 13.8, "partly_crystallised": false, "density_g_cm3": 4.767, "optical_permittivity_zz": 5.142, "gap_ev": {"r2scan": 2.803, "hse06": 3.745, "dielectric_dependent_pbe0": 4.04, "dielectric_dependent_pbe0_with_vibrations": 3.722}, "cations": {"La": {"anions_around": 7.0, "median_bond_angstrom": 2.53}, "Ti": {"anions_around": 4.667, "median_bond_angstrom": 1.913}}, "largest_force_left_ev_angstrom": 0.035, "structure_from_learned_potential": {"lattice_angstrom": [[11.455, 0.0, 0.0], [0.0, 11.455, 0.0], [0.0, 0.0, 11.455]], "sites_fractional": [["La", 0.3556, 0.8748, 0.8316], ["O", 0.7495, 0.4726, 0.2917], ["Ti", 0.1658, 0.338, 0.2624], ["Ti", 0.5851, 0.746, 0.9875], ["Ti", 0.3626, 0.9675, 0.3792], ["Ti", 0.6051, 0.1274, 0.313], ["O", 0.1363, 0.2087, 0.6398], ["N", 0.5668, 0.9635, 0.6713], ["N", 0.8691, 0.7773, 0.6133], ["N", 0.1889, 0.5364, 0.1756], ["O", 0.2643, 0.0911, 0.4318], ["N", 0.9092, 0.3462, 0.4581], ["Ti", 0.9597, 0.8641, 0.2282], ["O", 0.1941, 0.653, 0.9558], ["La", 0.9189, 0.2259, 0.6264], ["O", 0.0964, 0.9531, 0.2098], ["N", 0.2026, 0.3722, 0.4225], ["Ti", 0.4447, 0.5217, 0.8669], ["O", 0.4555, 0.1025, 0.0621], ["Ti", 0.0433, 0.5715, 0.2206], ["La", 0.7949, 0.9524, 0.4665], ["La", 0.2328, 0.0998, 0.1055], ["Ti", 0.7536, 0.5193, 0.1416], ["O", 0.5495, 0.9113, 0.9565], ["O", 0.5772, 0.4389, 0.8176], ["O", 0.8223, 0.4385, 0.8678], ["Ti", 0.0213, 0.2628, 0.9435], ["O", 0.9278, 0.2671, 0.0696], ["O", 0.6698, 0.6505, 0.1114], ["Ti", 0.0414, 0.4506, 0.4617], ["Ti", 0.8415, 0.7277, 0.7789], ["La", 0.8976, 0.2305, 0.2816], ["O", 0.484, 0.6844, 0.8779], ["Ti", 0.7734, 0.4477, 0.4614], ["Ti", 0.7641, 0.0006, 0.1433], ["La", 0.0516, 0.8178, 0.9613], ["O", 0.7107, 0.1714, 0.1904], ["O", 0.3522, 0.8475, 0.6126], ["O", 0.6152, 0.1599, 0.8257], ["La", 0.4117, 0.4643, 0.4871], ["La", 0.7422, 0.2549, 0.9706], ["O", 0.0512, 0.7321, 0.1658], ["La", 0.4665, 0.376, 0.159], ["O", 0.8607, 0.8671, 0.1029], ["N", 0.0027, 0.0527, 0.4731], ["La", 0.5693, 0.6954, 0.3008], ["O", 0.7071, 0.1511, 0.4322], ["O", 0.9158, 0.2202, 0.8365], ["O", 0.3619, 0.9708, 0.2214], ["N", 0.3833, 0.5017, 0.0106], ["Ti", 0.2355, 0.2327, 0.5142], ["Ti", 0.516, 0.8797, 0.5496], ["O", 0.9167, 0.8785, 0.822], ["N", 0.5038, 0.0156, 0.4443], ["N", 0.4754, 0.7784, 0.1225], ["O", 0.3641, 0.083, 0.8149], ["O", 0.0656, 0.4702, 0.6144], ["Ti", 0.2677, 0.7671, 0.5047], ["O", 0.1093, 0.7578, 0.5655], ["O", 0.6647, 0.4098, 0.0775], ["N", 0.6414, 0.7893, 0.4874], ["Ti", 0.2209, 0.5103, 0.0167], ["La", 0.2637, 0.2825, 0.7857], ["N", 0.0911, 0.4194, 0.9198], ["N", 0.1096, 0.1848, 0.2713], ["O", 0.9127, 0.5434, 0.0924], ["O", 0.6264, 0.5389, 0.4959], ["O", 0.7351, 0.3633, 0.6223], ["O", 0.016, 0.4105, 0.2665], ["Ti", 0.1128, 0.0378, 0.3644], ["N", 0.9086, 0.7993, 0.367], ["La", 0.0317, 0.9346, 0.6599], ["La", 0.7217, 0.971, 0.8161], ["O", 0.5039, 0.2439, 0.3215], ["La", 0.5541, 0.1584, 0.6044], ["N", 0.6233, 0.9599, 0.2201], ["La", 0.2647, 0.7733, 0.1766], ["O", 0.8726, 0.017, 0.2646], ["N", 0.7202, 0.6229, 0.717], ["O", 0.2064, 0.8839, 0.3954], ["Ti", 0.7247, 0.6673, 0.5589], ["O", 0.722, 0.7686, 0.8961], ["O", 0.0652, 0.6014, 0.3832], ["Ti", 0.4755, 0.1442, 0.9075], ["O", 0.248, 0.8971, 0.0152], ["O", 0.457, 0.5238, 0.3012], ["O", 0.1616, 0.8334, 0.787], ["N", 0.3679, 0.2747, 0.5911], ["Ti", 0.9641, 0.7079, 0.4835], ["O", 0.8313, 0.0465, 0.6516], ["N", 0.9667, 0.6425, 0.8439], ["La", 0.1565, 0.6131, 0.7277], ["O", 0.2749, 0.3043, 0.1456], ["O", 0.1432, 0.1645, 0.9336], ["Ti", 0.9507, 0.5113, 0.9327], ["O", 0.3261, 0.4937, 0.7647], ["O", 0.4233, 0.2878, 0.9147], ["N", 0.8582, 0.5756, 0.4906], ["Ti", 0.7133, 0.4664, 0.746], ["O", 0.4007, 0.7955, 0.3924], ["O", 0.7664, 0.0573, 0.9957], ["Ti", 0.4987, 0.9409, 0.1177], ["O", 0.2966, 0.6176, 0.5429]]}, "structure_after_r2scan": {"lattice_angstrom": [[11.359, -0.137, 0.24], [-0.137, 11.567, 0.267], [0.24, 0.267, 11.527]], "sites_fractional": [["La", 0.3622, 0.869, 0.8324], ["O", 0.7523, 0.48, 0.3028], ["Ti", 0.158, 0.3305, 0.2621], ["Ti", 0.5857, 0.743, 0.9893], ["Ti", 0.3537, 0.9764, 0.3825], ["Ti", 0.5996, 0.1168, 0.3017], ["O", 0.1493, 0.1841, 0.632], ["N", 0.5597, 0.9527, 0.6813], ["N", 0.8614, 0.7813, 0.6064], ["N", 0.1912, 0.5478, 0.1642], ["O", 0.2678, 0.1173, 0.3902], ["N", 0.91, 0.3523, 0.46], ["Ti", 0.9679, 0.8681, 0.2316], ["O", 0.2076, 0.6564, 0.9319], ["La", 0.926, 0.2239, 0.6263], ["O", 0.1175, 0.9412, 0.2479], ["N", 0.1943, 0.3624, 0.4199], ["Ti", 0.4517, 0.5218, 0.8583], ["O", 0.4571, 0.0899, 0.0492], ["Ti", 0.0432, 0.5727, 0.2169], ["La", 0.793, 0.9545, 0.4662], ["La", 0.241, 0.1011, 0.1093], ["Ti", 0.7519, 0.5191, 0.1504], ["O", 0.5541, 0.9033, 0.9545], ["O", 0.5846, 0.4326, 0.8332], ["O", 0.8232, 0.434, 0.8705], ["Ti", 0.0191, 0.2696, 0.9451], ["O", 0.9164, 0.2798, 0.0666], ["O", 0.6651, 0.6459, 0.118], ["Ti", 0.0484, 0.4483, 0.4641], ["Ti", 0.8411, 0.7306, 0.7771], ["La", 0.8826, 0.2376, 0.2826], ["O", 0.4914, 0.6822, 0.8815], ["Ti", 0.7743, 0.4501, 0.4729], ["Ti", 0.7744, 0.0023, 0.1408], ["La", 0.0512, 0.8165, 0.9519], ["O", 0.717, 0.1619, 0.1814], ["O", 0.3687, 0.7999, 0.628], ["O", 0.6173, 0.1614, 0.8233], ["La", 0.419, 0.4763, 0.5135], ["La", 0.7323, 0.2542, 0.976], ["O", 0.0505, 0.7369, 0.1634], ["La", 0.4573, 0.4006, 0.1749], ["O", 0.8806, 0.8808, 0.098], ["N", 0.9888, 0.0607, 0.4794], ["La", 0.5691, 0.7056, 0.3042], ["O", 0.6993, 0.1532, 0.416], ["O", 0.924, 0.2243, 0.8351], ["O", 0.368, 0.9677, 0.2221], ["N", 0.3801, 0.4901, 0.9979], ["Ti", 0.2503, 0.2289, 0.5065], ["Ti", 0.5118, 0.877, 0.5607], ["O", 0.9194, 0.8813, 0.805], ["N", 0.4943, 0.0105, 0.4479], ["N", 0.4738, 0.7753, 0.1251], ["O", 0.3625, 0.0796, 0.8061], ["O", 0.0697, 0.4494, 0.6185], ["Ti", 0.2691, 0.7637, 0.5127], ["O", 0.1022, 0.7432, 0.5681], ["O", 0.6657, 0.4057, 0.095], ["N", 0.633, 0.7886, 0.4908], ["Ti", 0.22, 0.5178, 0.0062], ["La", 0.2627, 0.2751, 0.7764], ["N", 0.0902, 0.4303, 0.9151], ["N", 0.0878, 0.1838, 0.261], ["O", 0.9116, 0.5487, 0.0913], ["O", 0.626, 0.5393, 0.5103], ["O", 0.7335, 0.362, 0.6291], ["O", 0.0162, 0.411, 0.2571], ["Ti", 0.1032, 0.0538, 0.3677], ["N", 0.9041, 0.7993, 0.3655], ["La", 0.0568, 0.9308, 0.6442], ["La", 0.7251, 0.974, 0.8178], ["O", 0.5004, 0.2273, 0.2842], ["La", 0.5768, 0.1527, 0.6056], ["N", 0.6279, 0.951, 0.216], ["La", 0.2644, 0.7726, 0.1782], ["O", 0.8818, 0.0177, 0.2627], ["N", 0.7158, 0.6229, 0.7244], ["O", 0.2122, 0.9238, 0.4749], ["Ti", 0.7199, 0.6695, 0.566], ["O", 0.7288, 0.7674, 0.8987], ["O", 0.0593, 0.5991, 0.3786], ["Ti", 0.4702, 0.1421, 0.8965], ["O", 0.2399, 0.8982, 0.0185], ["O", 0.4605, 0.5333, 0.3174], ["O", 0.1704, 0.8489, 0.7815], ["N", 0.3806, 0.2757, 0.5811], ["Ti", 0.9597, 0.7082, 0.485], ["O", 0.7838, 0.0772, 0.6392], ["N", 0.966, 0.645, 0.8396], ["La", 0.1564, 0.5965, 0.7239], ["O", 0.2772, 0.3015, 0.1553], ["O", 0.1435, 0.1753, 0.9475], ["Ti", 0.9457, 0.5129, 0.9331], ["O", 0.3433, 0.4933, 0.7473], ["O", 0.4108, 0.2792, 0.9031], ["N", 0.8562, 0.5769, 0.5064], ["Ti", 0.719, 0.4653, 0.7499], ["O", 0.3682, 0.7955, 0.3813], ["O", 0.77, 0.058, 0.9913], ["Ti", 0.5029, 0.9373, 0.1158], ["O", 0.2751, 0.6085, 0.5347]]}, "run_times": ["r²SCAN and HSE06 on the channel's crystal in our DFT code (4 atoms): 11 s on 16 vCPUs (Intel Xeon).", "melt, quench and vibrations of the glass with PET-MAD, 6 runs (103 atoms): 1,806 to 2,824 s each on 4 vCPUs (AMD EPYC).", "r²SCAN relaxation of the glass in our DFT code, 6 runs (103 atoms): 212 to 596 s each on 16 vCPUs (AMD EPYC, Intel Xeon).", "levels of the glass in our DFT code, once with HSE06 and twice with dielectric-dependent PBE0, 6 runs (103 atoms): 296 to 743 s each on 16 vCPUs (AMD EPYC, Intel Xeon).", "melt and quench of the insulator on the channel with PET-MAD, 10 runs (286 atoms): 671 to 1,709 s each on 16 vCPUs (AMD EPYC, Intel Xeon).", "r²SCAN relaxation of the stack in our DFT code, 10 runs (376 atoms): 395 to 1,137 s each on 16 vCPUs (AMD EPYC, Intel Xeon)."]}